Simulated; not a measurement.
{"formula": "AgSn4", "space_group": "P4/nbm", "property": "relaxed structure and formation energy", "method": {"name": "r²SCAN", "program": "dft", "known_error": "On alloys and other crystals with few anions or none in our tests, it missed measured formation enthalpies by 0.05 eV per atom and volumes by 1.5% on average. Its competing phases and elements may have used any of our builds. Put on one zero, their energies agreed within 0.13 meV per atom in nine of ten, but about one magnetic run in fifty ended in another state."}, "notes": ["A learned potential took the relaxation's first steps, and DFT finished it. No distortion of lower symmetry was looked for, except any that an order of spins or orbitals brings, so the crystal may be unstable against one.", "The values with spin–orbit coupling rest on a further run, with no atom moved. All the others leave it out.", "The hull is built from a list of measured and predicted phases of these elements, in the same method. Most of those were relaxed by a learned potential and then loosely by DFT, which in a few left the potential's cell as it was.", "In our tests the cohesive energies of 22 transition metals missed by 0.4 eV per atom on average, and a compound carries its elements' errors in proportion.", "The states at the Fermi level are averaged over about 0.1 eV.", "The formation energy is relative to fcc Ag and grey Sn.", "r²SCAN puts grey tin, the reference for Sn, about 0.1 eV per atom too far below white tin, the metal (against the real difference in Mehl et al., arXiv:2010.07168). So a metal's formation energy can be about 0.1 eV too high for each Sn atom, as our fit to measured intermetallics also finds, with a wide scatter. That changes its energy above the hull only where elemental Sn is a competing phase."], "structure": {"origin_choice": 2, "cell": {"a": 6.476, "c": 6.175}, "sites": [["Ag", "2a", 0.25, 0.25, 0], ["Sn", "8m", 0.0679, 0.9321, 0.2766]], "relaxed_in": "r²SCAN", "before_relaxation": {"source": "a calculated one, made by putting other elements into a structure from the Materials Project or the Crystallography Open Database and relaxing it with the learned potential PET-OMat", "space_group": "P4/nbm", "origin_choice": 2, "cell": {"a": 6.741, "c": 5.75}, "sites": [["Ag", "2a", 0.25, 0.25, 0], ["Sn", "8m", 0.0843, 0.9157, 0.2674]]}}, "values": {"formation_energy_eV_per_atom": 0.151, "energy_above_hull_meV_per_atom": 151, "cohesive_energy_eV_per_atom": 3.03, "band_gap_eV": 0.0, "states_at_fermi_level_per_eV_per_atom": 0.49, "unenhanced_sommerfeld_coefficient_mJ_per_K2_per_mol_of_atoms": 1.16, "density_g_per_cm3": 7.47, "volume_Å3_per_atom": 25.9, "magnetic_order": "none", "formation_energy_with_spin_orbit_eV_per_atom": 0.155, "band_gap_with_spin_orbit_eV": 0.0, "states_at_fermi_level_with_spin_orbit_per_eV_per_atom": 0.49, "dimensions_of_bonding": 3, "is_polar": false, "nearest_neighbours_Å": {"Ag–Sn": 2.92}, "neighbours": {"Ag": "8 Sn at 2.92 Å", "Sn": "2 Ag at 2.92 Å and 9 Sn at 3.03 to 3.64 Å"}, "lowest_mixture_of_other_formulas": [{"formula": "Sn", "share_of_atoms": 0.8}, {"formula": "Ag", "share_of_atoms": 0.2}], "energy_above_that_mixture_meV_per_atom": 151}, "notes_on_the_results": {"notes": ["Another structure of this formula, one built by analogy in space group Ccce, is level with the crystal, and has nearly the same volume.", "No moments survive from a start with parallel spins."]}, "run_times": {"relaxation_and_ground_state": ["The learned potential PET-MAD, first guess at the structure, which DFT may not use (10 atoms): 12 s on 4 vCPUs (AMD EPYC).", "r²SCAN single point, 4 runs (10 atoms): from 7 s (128 k-points, spin-polarised, light settings) to 14 s (36 k-points, spin-polarised) on 4 vCPUs, summing to 40 s.", "r²SCAN relaxation, 2 runs (10 atoms): 14 s (144 k-points, 5 steps) and 60 s (360 k-points, 7 steps) on 4 vCPUs (Intel Xeon).", "r²SCAN single point with band energies (10 atoms, 180 k-points, bands at 108 k-points): 25 s on 4 vCPUs (AMD EPYC).", "r²SCAN single point with density of states (10 atoms, 5×5×5 k-mesh, 10×10×10 k-mesh for the density of states): 41 s on 4 vCPUs (Intel Xeon).", "r²SCAN+SOC single point with density of states (10 atoms, 5×5×5 k-mesh, 10×10×10 k-mesh for the density of states): 82 s on 4 vCPUs (Intel Xeon 6975P-C).", "Together these used 18 vCPU-minutes."]}}